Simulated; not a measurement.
{"formula": "Hg2Sn3S8", "space_group": "C2/m", "property": "band gap", "method": {"name": "HSE06, without phonons or spin–orbit coupling, but for the values that name the coupling", "program": "dft", "known_error": "In our tests on 150 semiconductors to which it gave 1 to 4 eV, HSE06 missed the measured gap by 0.3 eV on average, and was up to about 1 eV too narrow in ionic ones."}, "notes": ["HSE06's band edges were sought on its k-mesh, at points where the ground state's bands lie at or near their edges, and where its own levels pointed to a narrower gap. So a place that symmetry doesn't fix is usually taken from those bands, and is only rough.", "The change that spin–orbit coupling makes to the gap is from HSE06 made self-consistent with it.", "Coordinates of k are in the reciprocal axes of the conventional cell."], "structure": {"cell": {"a": 12.997, "b": 7.586, "c": 6.511, "beta": 110.62}, "sites": [["Hg", "4i", 0.3652, 0, 0.9049], ["Sn", "2a", 0, 0, 0], ["Sn", "4h", 0, 0.2539, 0.5], ["S", "4i", 0.1179, 0, 0.7526], ["S", "4i", 0.3713, 0, 0.2889], ["S", "8j", 0.124, 0.2192, 0.2745]], "relaxed_in": "r²SCAN+rVV10", "starting_structure": "a calculated one from the Alexandria database"}, "values": {"band_gap_eV": 1.5, "gap_type": "indirect", "valence_top_at": "near k = (0.61, 0, 0.14)", "conduction_bottom_at": "Γ", "least_direct_gap_eV": 1.63, "least_direct_gap_at": "Γ", "band_gap_with_spin_orbit_eV": 1.5, "least_direct_gap_with_spin_orbit_eV": 1.62}, "ground_state": {"method": "r²SCAN+rVV10", "program": "dft", "energy_above_hull_meV_per_atom": 29, "band_gap_eV": 1.0, "band_gap_with_spin_orbit_eV": 1.0, "magnetic_order": "none"}, "run_times": {"this_property": ["HSE06 single point with band energies, 2 runs (13 atoms): 12 s (16 k-points, bands at 1 k-point) and 56 s (60 k-points, bands at 6 k-points) on 16 vCPUs (Intel Xeon).", "HSE06+SOC single point with band energies (13 atoms, 16 k-points, bands at 1 k-point): 1.8 min on 16 vCPUs (Intel Xeon).", "Together these used 46 vCPU-minutes."]}}